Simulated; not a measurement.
{"formula": "Ba3SrSi8O8N8", "space_group": "P1", "property": "relaxed structure and formation energy", "method": {"name": "r²SCAN", "program": "dft", "known_error": "On compounds other than oxides and halides in our tests, it missed measured formation enthalpies by 0.06 eV per atom and volumes by 1.6% on average. Its competing phases and elements may have used any of our builds. Put on one zero, their energies agreed within 0.13 meV per atom in nine of ten, but about one magnetic run in fifty ended in another state."}, "notes": ["A learned potential took the relaxation's first steps, and DFT finished it. No distortion of lower symmetry was looked for, except any that an order of spins or orbitals brings, so the crystal may be unstable against one.", "The hull is built from a list of measured and predicted phases of these elements, in the same method. Most of those were relaxed by a learned potential and then loosely by DFT, which in a few left the potential's cell as it was.", "A label such as Ba1 counts that element's sites, in the structure's order.", "Our list of phases has no other structure of this formula, so none was compared.", "The gap in r²SCAN is typically 20 to 30% too narrow, by our tests."], "values": {"formation_energy_eV_per_atom": -2.287, "energy_above_hull_meV_per_atom": 3, "cohesive_energy_eV_per_atom": 6.08, "band_gap_eV": 4.4, "gap_is_direct": true, "least_direct_gap_eV": 4.4, "density_g_per_cm3": 4.23, "volume_Å3_per_atom": 13.52, "magnetic_order": "none", "dimensions_of_bonding": 3, "is_polar": true, "nearest_neighbours_Å": {"Si–O": 1.61, "Si–N": 1.73, "Sr–O": 2.5, "Ba–O": 2.6}, "neighbours": {"Ba1, Ba2 and Ba3": "7 O at 2.60 to 3.16 Å and 1 N at 3.15 to 3.19 Å [1 more N at 3.60 to 3.69 Å]", "Sr": "7 O (5 at 2.50 to 2.77 and 2 at 3.19 to 3.21 Å) and 1 N at 3.00 Å", "Si1, Si2, Si3, Si4, Si5, Si6, Si7 and Si8": "1 O at 1.61 Å and 3 N at 1.73 to 1.77 Å [SiON₃ tetrahedron, angles 105 to 114°]", "O1 and O8": "1 Si at 1.61 Å and 4 Ba at 2.69 to 3.13 Å", "O2": "1 Si at 1.61 Å, 2 Sr at 2.61 and 2.64 Å and 1 Ba at 2.65 Å", "O3 and O6": "1 Si at 1.61 Å and 3 Ba at 2.67 to 2.72 Å", "O4": "1 Si at 1.61 Å, 2 Ba at 2.60 and 3.16 Å and 2 Sr at 2.77 and 3.21 Å", "O5 and O7": "1 Si at 1.61 Å, 1 Sr at 2.50 to 2.53 Å and 2 Ba at 2.65 to 3.02 Å", "N1, N3 and N6": "3 Si at 1.74 to 1.76 Å and 1 Ba at 3.15 to 3.19 Å", "N2, N4, N7 and N8": "3 Si at 1.73 to 1.74 Å", "N5": "3 Si (1 at 1.75, 1 at 1.76 and 1 at 1.77 Å) and 1 Sr at 3.00 Å"}, "shortest_distances_of_other_pairs_Å": {"Si–Si": 2.91, "Sr–Si": 3.41, "Ba–Si": 3.5, "Ba–Sr": 3.57, "Ba–Ba": 3.66}, "lowest_mixture_of_other_formulas": [{"formula": "BaSi6ON8", "space_group": "Imm2", "share_of_atoms": 0.429, "formation_energy_eV_per_atom": -1.545, "structure_is_from": "the Materials Project"}, {"formula": "BaSrSiO4", "space_group": "P2_12_12_1", "share_of_atoms": 0.25, "formation_energy_eV_per_atom": -3.295, "structure_is_by_analogy": true}, {"formula": "Ba3Si6O9N4", "space_group": "P3", "share_of_atoms": 0.196, "formation_energy_eV_per_atom": -2.638, "structure_is_from": "the Materials Project"}, {"formula": "BaSi2O2N2", "space_group": "Pbcn", "share_of_atoms": 0.125, "formation_energy_eV_per_atom": -2.287, "structure_is_from": "the Materials Project"}], "energy_above_that_mixture_meV_per_atom": 3}, "measured": ["Measured: volume 13.40 Å³/atom (300 K, diffraction)."], "structure": {"cell": {"a": 4.805, "b": 5.502, "c": 14.326, "alpha": 88.92, "beta": 89.24, "gamma": 90.03}, "sites": [["Ba", "1a", 0, 0, 0], ["Ba", "1a", 0.0043, 0.5052, 0.4449], ["Ba", "1a", 0.5022, 0.9864, 0.4973], ["Sr", "1a", 0.4815, 0.4734, 0.9388], ["Si", "1a", 0.4417, 0.9837, 0.7758], ["Si", "1a", 0.4461, 0.4908, 0.672], ["Si", "1a", 0.4679, 0.2013, 0.1717], ["Si", "1a", 0.4668, 0.6947, 0.2652], ["Si", "1a", 0.9642, 0.9992, 0.2714], ["Si", "1a", 0.9709, 0.5023, 0.1678], ["Si", "1a", 0.9436, 0.2961, 0.7708], ["Si", "1a", 0.9473, 0.7995, 0.6767], ["O", "1a", 0.0059, 0.0434, 0.3813], ["O", "1a", -0.0123, 0.3685, 0.878], ["O", "1a", 0, 0.8746, 0.5687], ["O", "1a", 0.0348, 0.5503, 0.0585], ["O", "1a", 0.508, 0.1465, 0.0623], ["O", "1a", 0.508, 0.6224, 0.3739], ["O", "1a", 0.4889, 0.913, 0.8842], ["O", "1a", 0.5048, 0.4409, 0.563], ["N", "1a", 0.1136, 0.7202, 0.2409], ["N", "1a", 0.0909, 0.0127, 0.7499], ["N", "1a", 0.1162, 0.2221, 0.1998], ["N", "1a", 0.0933, 0.5143, 0.6971], ["N", "1a", 0.5877, 0.2713, 0.7485], ["N", "1a", 0.5914, 0.7731, 0.7002], ["N", "1a", 0.6164, 0.9776, 0.242], ["N", "1a", 0.619, 0.4806, 0.1941]], "relaxed_in": "r²SCAN", "before_relaxation": {"source": "a calculated one from the Materials Project", "space_group": "P1", "cell": {"a": 4.853, "b": 5.527, "c": 14.479, "alpha": 89.03, "beta": 89.98, "gamma": 89.97}, "sites": [["Ba", "1a", 0, 0, 0], ["Ba", "1a", 0.0022, 0.5034, 0.4478], ["Ba", "1a", 0.5025, 0.9868, 0.4998], ["Sr", "1a", 0.4979, 0.4766, 0.9439], ["Si", "1a", 0.4535, 0.9895, 0.7777], ["Si", "1a", 0.4541, 0.4965, 0.675], ["Si", "1a", 0.4558, 0.1936, 0.1744], ["Si", "1a", 0.4558, 0.6873, 0.2693], ["Si", "1a", 0.9539, 0.9927, 0.2734], ["Si", "1a", 0.9547, 0.4953, 0.171], ["Si", "1a", 0.9557, 0.3051, 0.7735], ["Si", "1a", 0.9558, 0.807, 0.6785], ["O", "1a", 0.0025, 0.044, 0.383], ["O", "1a", 0.0028, 0.379, 0.8806], ["O", "1a", 0.0034, 0.8792, 0.5702], ["O", "1a", 0.0064, 0.5496, 0.0616], ["O", "1a", 0.5011, 0.1415, 0.065], ["O", "1a", 0.5019, 0.6154, 0.378], ["O", "1a", 0.5023, 0.9121, 0.8855], ["O", "1a", 0.5064, 0.4421, 0.5661], ["N", "1a", 0.1022, 0.7107, 0.2452], ["N", "1a", 0.1027, 0.0211, 0.7516], ["N", "1a", 0.1032, 0.2121, 0.2], ["N", "1a", 0.1034, 0.5224, 0.6999], ["N", "1a", 0.5993, 0.2786, 0.752], ["N", "1a", 0.6014, 0.7805, 0.7014], ["N", "1a", 0.6047, 0.9702, 0.2456], ["N", "1a", 0.6056, 0.4729, 0.1985]]}}, "notes_on_the_results": {"notes": ["Through its 7 O and 1 N, Ba1 shares faces with 2 Sr, edges with 2 Ba, 2 Sr and 2 Si, and corners with 2 Ba and 6 Si. Through their 7 O and 1 N, Ba2 and Ba3 each share faces with 2 Ba, edges with 4 Ba and 2 Si, and corners with 2 Ba and 6 Si. Through its 7 O and 1 N, Sr shares faces with 2 Ba, edges with 2 Ba, 2 Sr and 2 Si, and corners with 2 Sr and 6 Si. Through its 1 O and 3 N, each Si shares edges with 0 to 1 Ba and 0 to 1 Sr, and corners with 1 to 4 Ba, 0 to 2 Sr and 6 Si (Si–N–Si 113 to 127°).", "The formation energy is relative to bcc Ba, fcc Sr (ferromagnetic in r²SCAN, unlike the real metal; the moments lower that metal by about 8 meV per Sr atom), diamond Si, O₂ molecules and N₂ molecules.", "No moments survive from a start with parallel spins.", "The band gap is direct, at Γ."]}, "run_times": {"relaxation_and_ground_state": ["The learned potential PET-MAD, first guess at the structure, which DFT may not use (28 atoms): 27 s on 4 vCPUs (AMD EPYC).", "r²SCAN single point, 2 runs (28 atoms): 22 s (30 k-points, spin-polarised) and 27 s (100 k-points) on 16 vCPUs (AMD EPYC).", "r²SCAN relaxation (28 atoms, 30 k-points, 5 steps): 21 s on 16 vCPUs (AMD EPYC).", "r²SCAN single point with band energies, 2 runs (28 atoms, 24 k-points): 16 s (bands at 7 k-points) and 26 s (bands at 76 k-points) on 16 vCPUs (AMD EPYC).", "Together these used 32 vCPU-minutes."]}}